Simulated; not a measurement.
{"formula": "C10H10Br2O6", "space_group": "Cc", "property": "band gap", "method": {"name": "HSE06, without phonons or spin–orbit coupling, but for the values that name the coupling", "program": "dft", "known_error": ""}, "notes": ["Coordinates of k are in the reciprocal axes of the conventional cell."], "structure": {"cell": {"a": 16.259, "b": 6.192, "c": 13.27, "beta": 115.12}, "sites": [["C", "4a", 0, 0.0171, 0], ["C", "4a", 0.0267, 0.123, 0.4248], ["C", "4a", 0.0811, 0.1376, 0.0858], ["C", "4a", 0.1024, 0.2824, 0.4927], ["C", "4a", 0.1417, 0.3768, 0.417], ["C", "4a", 0.1674, 0.0172, 0.1328], ["C", "4a", 0.1682, 0.3121, 0.8356], ["C", "4a", 0.1759, 0.1753, 0.5902], ["C", "4a", 0.3583, 0.1173, 0.0632], ["C", "4a", 0.4576, 0.3928, 0.0662], ["H", "4a", 0.0498, 0.0184, 0.3758], ["H", "4a", 0.0742, 0.4153, 0.5227], ["H", "4a", 0.1307, 0.372, 0.7512], ["H", "4a", 0.1587, 0.1395, 0.8402], ["H", "4a", 0.2095, 0.2183, 0.2515], ["H", "4a", 0.2399, 0.3523, 0.8654], ["H", "4a", 0.3086, 0.0153, 0.0002], ["H", "4a", 0.3271, 0.2205, 0.1037], ["H", "4a", 0.4116, 0.0195, 0.125], ["H", "4a", 0.4676, 0.2873, 0.8675], ["O", "4a", 0.0765, 0.3152, 0.1221], ["O", "4a", 0.132, 0.4108, 0.9072], ["O", "4a", 0.1776, 0.2667, 0.3714], ["O", "4a", 0.235, 0.1059, 0.221], ["O", "4a", 0.3975, 0.2481, 0.0041], ["O", "4a", 0.4788, 0.424, 0.1641], ["Br", "4a", 0.2849, 0.3329, 0.661], ["Br", "4a", 0.4084, 0.2756, 0.4057]], "relaxed_in": "r²SCAN+rVV10", "starting_structure": "a measured one from the Crystallography Open Database"}, "values": {"band_gap_eV": 3.71, "gap_type": "direct", "valence_top_at": "zone-boundary point k = (1, 0, 0)", "conduction_bottom_at": "zone-boundary point k = (1, 0, 0)", "least_direct_gap_eV": 3.71, "band_gap_with_spin_orbit_eV": 3.71}, "ground_state": {"method": "r²SCAN+rVV10", "program": "dft", "energy_above_hull_meV_per_atom": 264, "band_gap_eV": 2.8, "magnetic_order": "none"}, "notes_on_the_results": {"notes": ["The conduction bands are as low at Γ, to within 0.01 eV.", "Spin–orbit coupling doesn't change the gap in r²SCAN on this structure, and so is taken not to change HSE06's.", "The remaining notes are on the crystal's structure and ground state.", "Its volume ends 6% smaller than in the measured structure from which it began. The calculation leaves out thermal and zero-point expansion."]}, "run_times": {"this_property": ["HSE06 single point with band energies (56 atoms, 24 k-points, bands at 4 k-points): 74 s on 32 vCPUs (Intel Xeon).", "r²SCAN single point, 2 runs (56 atoms): 16 s (24 k-points) and 28 s (72 k-points) on 16 vCPUs (Intel Xeon).", "r²SCAN single point with band energies, 2 runs (56 atoms, 24 k-points): 29 s (bands at 31 k-points) and 39 s (bands at 61 k-points) on 16 vCPUs (Intel Xeon).", "r²SCAN+SOC single point with band energies (56 atoms, 24 k-points, with a search for the band edges over many further k-points): 3.8 min on 16 vCPUs (Intel Xeon).", "Together these used 2.2 vCPU-hours.", "Of these, the runs added for a study of the band edges with spin–orbit coupling (methods run: r²SCAN, r²SCAN+SOC) used 90 vCPU-minutes.", "A calculation may also rest on runs that weren't added for it."]}}